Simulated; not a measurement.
{"formula": "Sc2TiMnSi2", "space_group": "P-4m2", "property": "optical response and colour of a metal", "method": {"name": "r²SCAN", "program": "dft", "known_error": "In our tests on 21 metals, its reflectance near 633 nm missed the measured one by 4 percentage points in the median, but by 19 to 28 in copper, TiN and AuAl₂, and in an earlier test by 38 in VN."}, "notes": ["The spectrum is that of independent particles, without local fields or spin–orbit coupling. The free electrons' damping isn't calculated, but taken as 0.1 eV. The transitions between bands are smeared by 0.1 eV, and their lifetimes, which would smooth peaks and dips, are left out.", "A reflectance is a flat surface's at normal incidence, and the colour is that of its mirror reflection in daylight. They and ε are means over polarisations. The film is free-standing and has that mean ε, and the sunlight is AM1.5G. The sphere is far smaller than the wavelength, and a value for a range is a mean over photon energy.", "These are the figures of the magnetic order that is given, and can change much with that order. The plasma energy and colour can be far off if the moments are false.", "The lowest plasmon is taken as the first energy at which ε₁ rises through zero with an ε₂ under 2, or under 5 if that zero is sharp. The strongest peak of energy loss can lie far higher. Over 8 eV ε₁ often grazes zero, so the plasmon can be many eV wide, and another zero could have counted. Its energy hasn't been tested against measurement.", "The remaining notes are on the crystal's structure and ground state.", "r²SCAN can give a metal moments that are too large, or that the real one lacks, and can choose the wrong order."], "structure": {"cell": {"a": 3.848, "c": 7.039}, "sites": [["Sc", "2g", 0, 0.5, 0.3454], ["Ti", "1a", 0, 0, 0], ["Mn", "1b", 0.5, 0.5, 0], ["Si", "2g", 0, 0.5, 0.7498]], "relaxed_in": "r²SCAN", "starting_structure": "a calculated one from the Open Quantum Materials Database"}, "values": {"unscreened_plasma_energy_of_free_electrons_eV": 2.47, "least_unscreened_plasma_energy_over_polarisations_eV": 1.32, "polarisation_of_plasmon_and_onset": "across c", "lowest_plasmon_eV": 16.35, "interband_onset_eV": null, "reflectance_percent": {"450 nm": 46, "550 nm": 49, "633 nm": 49, "650 nm": 49}, "permittivity_at_633_nm": {"ε1": 3.3, "ε2": 18}, "interband_ε2": {"0.5 eV": 36, "0.75 eV": 32, "1 eV": 25, "1.25 eV": 22, "1.5 eV": 25, "2 eV": 17, "3 eV": 13, "5 eV": 7.7}, "colour_CIELAB": {"L*": 75, "a*": -1, "b*": 2, "C*": 2}, "sunlight_absorbed_by_an_opaque_piece_percent": 49, "daylight_through_a_10_nm_film_percent": 27, "width_of_hyperbolic_range_eV": 0.0, "absorption_of_a_small_sphere_in_water_um2_per_um3": {"400 to 700 nm": 16, "700 to 1350 nm": 5.2}, "mean_interband_ε2_from_800_to_2500_nm": 27}, "ground_state": {"method": "r²SCAN", "program": "dft", "energy_above_hull_meV_per_atom": 1, "magnetic_order": "ferrimagnetic"}, "notes_on_the_results": {"notes": ["The free electrons' plasma energy is 2.47 eV (2.9 across c and 1.3 along c). The plasmon is given for light polarised across c, where the crystal conducts best. That polarisation's ε₁ first rises through zero at 0.57 eV, but with an ε₂ of 34 that is too damped to count as a plasmon. The lowest zero that is sharp, or has little loss, is the plasmon at 16.35 eV.", "For light polarised across c, the ε₂ of the transitions between bands is already over 1 at 0.3 eV, the lowest energy that is looked at, so no onset is given. A clear window, in which it stays under 1 just above the plasmon, is looked for only where the plasmon lies under 5 eV.", "The absorption of a small sphere of it in water has no strong, clear peak between 0.5 and 5 eV, but rises to 54 μm² per μm³ by 5 eV. The sphere's plasmon needs ε₁ near −3.5 and a small ε₂.", "From 5.61 eV to 5.95 eV, ε₁ is negative for one polarisation and positive for another, and that is the widest of several such stretches. But to count as hyperbolic it has to be larger in size than ε₂ in both, and no such range is 0.05 eV wide. Within that stretch it comes nearest at 5.87 eV, where ε is −0.52 + 7.4i across c and 0.49 + 6.8i along c."]}, "run_times": {"this_property": ["r²SCAN single point with independent-particle optics (6 atoms, 810 k-points, 405-point k-mesh for the optics, 82 bands, k·p interpolation between the k-points, spin-polarised): 1.7 min on 4 vCPUs (AMD EPYC)."]}}